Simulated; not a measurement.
{"property": "binding of a point defect to a dislocation", "host": "ZnO", "host_structure": "wurtzite", "dislocation": "perfect basal screw dislocation", "burgers_vector": "1/3⟨11-20⟩, 3.24 Å long", "line": "⟨11-20⟩", "form": "shuffle set, in the middle of a six-membered ring (rings as seen along the line)", "defect": "In in place of Zn", "series": ["Substitutes for Zn, and its vacancy, at the perfect basal screw dislocation (shuffle set) in ZnO, by defect", "In in place of Zn at the dislocations of ZnO, by dislocation"], "definition": "The defect's energy in the perfect crystal less that at its best place found at the core, each over the same cell without it, so that a positive value means attraction. The defect is defined by the atoms added and removed, and may take any shape. The main value has the Fermi level at the middle of each method's own gap, and on each side the charge that HSE06 makes stable there, among those found. The cores' own bands keep their filling.", "cell": "A periodic cell of 576 atoms, 12.9 Å long along the line, has two straight dislocations of opposite sign. Each lies 16 Å from the nearest other, and the cell was strained to cancel its mean stress, except along the line. They were begun undissociated, and the cell is too small for widely split partials. One dislocation takes the defect.", "method": "Plane-wave PAW DFT in our DFT code, at 0 K, with no vibrations or spin–orbit coupling. Every run has a cutoff of 330 eV (the middle of its fade, and below the program's default for many elements) and Gaussian smearing of 0.01 eV. r²SCAN relaxed the structures, at its own lattice. The values in HSE06 and a dielectric-dependent r²SCAN hybrid (23.0% exact exchange, which is 1/ε∞ in r²SCAN) are single points on those. Each supercell's energy follows our DFT code's search for lower electronic states, magnetic ones included. The reference is a perfect supercell of 576 atoms with the same length along the line. Forces are under 0.02 eV/Å, at the k-point (¼, ¼, ¼). Charged cells have Kumagai and Oba's correction, with r²SCAN's static permittivity (a mean of 9.1), and the two cells are aligned by the potential at the atoms farthest from the cores. A charge counts only where our own test finds its carriers bound to the defect, and not spread through the cell or along a core. A carrier that only a hybrid's own relaxation would trap is missed.", "search": "At the core the learned potential PET-MAD made 57 relaxations, from unlike sites and from random leaps. At each charge of the main search another learned potential relaxed 35 starts. DFT relaxed 10 structures: the lowest of those and some sites picked for their strain or bonding, and at other charges its own lowest and some with a bond opened. The perfect crystal was searched likewise, with 4 in DFT.", "known_errors": "This kind of calculation missed its small check against measurements. In Si, r²SCAN binds neutral O 44% and neutral B 90% more strongly than measured, and neutral Au 53% more weakly, though measurements average over sites. A weaker check of sites, mostly against images of nitride alloys, passed with 9 of 10: in eight cases in GaN, AlN and diamond (four from one experiment) r²SCAN puts the solute on the observed side of the core, as its size alone would, and in GaN it picks the dislocation that gathers more Al, but not the one that gathers more Mg. Binding energies in other hosts, and the charge levels, are unchecked. In 15 repeats, a cell with 1.8 times the atoms changed r²SCAN's binding by 0.025 eV (3%) on average, and by up to 0.08 eV (20%) for a charged dopant in GaAs. In 5, a longer line changed it by 0.016 eV (1%) on average. In 29 random cases, two searches from different seeds, one twice as wide and neither with exchanges of atoms, gave main values within 0.05 eV in 25. For a vacancy and an interstitial in SiC they differed by 0.6 and 0.7 eV (19 and 66%). In 6 cases the energy at some charge differed by over 0.1 eV, so the other charges and the levels are less sure. On 67 bindings in 14 semiconductors, r²SCAN in VASP differed by 0.024 eV (2%) on average, and at most by 0.18 eV (43%), for Cu in InP. That leaves out five in which VASP ended in another spin state, and those in which it gave no value. In 58 tests of r²SCAN, PBEsol and RPBE on small cells, these settings gave forces within 0.5% of those at 600 eV with the default cores.", "charge": {"at_the_core": 1, "in_the_perfect_crystal": 1}, "binding_energy_eV": {"r²SCAN": 0.33, "HSE06": 0.33, "dielectric-dependent r²SCAN hybrid": 0.34}, "agreement": "All find attraction. They span 0.01 eV, or 3% of their mean size.", "by_charge": {"+1": {"r²SCAN at the core": "4 O at 2.08–2.12 Å, 0.0 μB", "r²SCAN in the perfect crystal": "4 O at 2.06–2.07 Å, 0.0 μB", "binding_eV": {"r²SCAN": 0.33, "HSE06": 0.33}}, "0": {"r²SCAN at the core": "leaves electrons in a band", "r²SCAN in the perfect crystal": "leaves electrons in a band"}, "−1": {"r²SCAN at the core": "leaves electrons in a band", "r²SCAN in the perfect crystal": "leaves electrons in a band"}}, "charge_levels": {"about": "Transitions between the charges that count, in eV above the perfect crystal's valence edge, so with no shallow, hydrogen-like ones. HSE06 has only the charges that r²SCAN makes stable, or nearly so, in or near its gap, at the core or in the crystal. The core's are given only within the window in which the clean core stays neutral, as judged by the clean array's bands and by opening a bond to trap two carriers, with like trials of one.", "r²SCAN": {"crystal's_gap": 1.26, "in_the_perfect_crystal": "none found", "window": [0.01, 1.19], "at_the_core": "none found", "binding_eV_with_the_Fermi_level_at_the_window's_ends": [0.33, 0.33]}, "HSE06": {"crystal's_gap": 2.54, "in_the_perfect_crystal": "none found", "window": [0.03, 2.46], "at_the_core": "none found", "binding_eV_with_the_Fermi_level_at_the_window's_ends": [0.33, 0.33]}}, "by_place": {"about": "r²SCAN's binding at each unlike place that it relaxed, with the charge +1 there and in the perfect crystal.", "columns": ["x from the core's middle (Å)", "y", "the clean site's volume (% over the crystal's)", "nearest atoms", "binding (eV)"], "rows": [[0.8, -0.9, -0.4, "4 O at 2.08–2.12 Å", 0.33], [-0.8, 1.5, -1.4, "5 O at 2.09–2.54 Å", 0.22], [-1.9, -0.8, -2.4, "4 O at 2.07–2.12 Å", 0.15], [-0.9, -3.5, 0.2, "4 O at 2.06–2.07 Å", 0.11], [3.7, -1.0, -0.4, "4 O at 2.05–2.08 Å", 0.08], [7.4, -8.8, -0.2, "4 O at 2.05–2.07 Å", -0.01, "between the dislocations"]]}, "structures_in_r²SCAN": {"about": "Of the main states. Atoms are given in Å from the guest, with z along the line, and at the core y normal to (0001). The crystal's nearest neighbours are 1.97 Å apart. A Löwdin charge depends on its basis, and suits only a comparison of the two places.", "clean_core": {"period_ang": 3.24, "in_6.47_ang_of_line": {"rings_of_3_4_5_or_7_atoms": {}, "atoms_without_their_four_usual_neighbours": {}}, "shortest_and_longest_bonds_ang": {"Zn–O": [1.96, 2.06]}, "least_and_greatest_bond_angle_deg": [88, 132]}, "at_the_core": {"ang_from_the_core's_middle": 1.2, "clean_site's_Voronoi_volume_percent_over_the_crystal's": -0.4, "clean_site's_neighbours": {"O": 4}, "electron's_potential_energy_at_the_clean_site_over_the_far_atoms'_eV": -0.37, "nearest_atoms": "4 O at 2.08–2.12 Å", "ang_off_its_site": 0.08, "host_atoms_that_moved_over_0.3_bonds": 0, "Lowdin_charge_e": 0.94, "moment_added_to_the_cell_muB": 0.0, "charge_correction_eV": 0.09, "atoms": ["In 0.00 0.00 0.00", "O 1.11 -0.64 1.64", "O 1.07 -0.63 -1.70", "O -1.79 -0.62 -0.91", "O 0.01 1.99 0.73", "O -1.65 -0.56 2.24", "Zn -2.84 0.06 0.67", "Zn 1.02 2.67 -0.93", "O -0.01 1.90 -2.46", "O 0.07 -3.13 -0.22", "Zn 1.08 -2.65 1.43", "Zn -1.80 -2.63 -0.68", "Zn 0.06 0.02 3.27", "Zn 2.94 0.02 -1.47", "Zn 0.05 0.03 -3.33", "O -2.78 1.94 -0.07", "Zn 1.05 -2.63 -1.87", "Zn 2.97 0.02 1.81", "Zn -1.81 2.60 1.53"]}, "in_the_perfect_crystal": {"nearest_atoms": "4 O at 2.06–2.07 Å", "ang_off_its_site": 0.05, "host_atoms_that_moved_over_0.3_bonds": 0, "Lowdin_charge_e": 0.97, "moment_added_to_the_cell_muB": 0.0, "charge_correction_eV": 0.1, "atoms": ["In 0.00 0.00 0.00", "O 1.96 -0.62 0.00", "O -0.98 -0.62 -1.70", "O -0.98 -0.62 1.69", "O 0.00 2.07 0.00", "O 0.00 -3.12 0.00", "Zn -0.96 -2.64 1.66", "Zn -0.96 -2.64 -1.66", "Zn 1.92 -2.64 0.00", "Zn 0.01 0.05 3.31", "Zn 0.01 0.05 -3.31", "Zn -0.96 2.70 1.66", "Zn 1.92 2.70 0.00", "Zn -0.96 2.70 -1.66", "Zn 2.87 0.05 1.66", "Zn 2.87 0.05 -1.67", "Zn -2.88 0.05 1.65", "Zn -2.88 0.05 -1.65"]}}, "run_times": ["r²SCAN relaxation of the host alone in the dipole's cell, with a search for lower electronic states, in our DFT code (576 atoms): 30 s on one H100.", "a search of a defect's sites and shapes, with the learned potential PET-MAD, 2 runs (576 atoms): 296 to 317 s each on 16 vCPUs (AMD EPYC).", "r²SCAN relaxation of the defect in the dipole's cell, with a search for lower electronic states, in our DFT code, 10 runs (576 atoms): 29 to 37 s each on one H100.", "relaxations with a learned potential, and not DFT, 6 runs (576 atoms): 5 to 9 s each on one shared H100.", "HSE06 single point of the defect in the dipole's cell, with a search for lower electronic states, in our DFT code, 2 runs (576 atoms): 63 s each on one H100.", "HSE06 single point of the host alone in the dipole's cell, with a search for lower electronic states, in our DFT code (576 atoms): 65 s on one H100.", "r²SCAN relaxation of carriers that the clean core traps, in the dipole's cell, with a search for lower electronic states, in our DFT code, 4 runs (576 atoms): 35 to 72 s each on one H100.", "dielectric-dependent r²SCAN hybrid single point of the defect in the dipole's cell, with a search for lower electronic states, in our DFT code (576 atoms): 82 s on one H100.", "dielectric-dependent r²SCAN hybrid single point of the host alone in the dipole's cell, with a search for lower electronic states, in our DFT code (576 atoms): 84 s on one H100.", "r²SCAN relaxation of the host alone in the perfect supercell, with a search for lower electronic states, in our DFT code (576 atoms): 26 s on one H100.", "r²SCAN relaxation of the defect in the perfect supercell, with a search for lower electronic states, in our DFT code, 4 runs (576 atoms): 29 to 38 s each on one H100.", "HSE06 single point of the defect in the perfect supercell, with a search for lower electronic states, in our DFT code (576 atoms): 63 s on one H100.", "HSE06 single point of the host alone in the perfect supercell, with a search for lower electronic states, in our DFT code (576 atoms): 68 s on one H100.", "dielectric-dependent r²SCAN hybrid single point of the defect in the perfect supercell, with a search for lower electronic states, in our DFT code (576 atoms): 79 s on one H100.", "dielectric-dependent r²SCAN hybrid single point of the host alone in the perfect supercell, with a search for lower electronic states, in our DFT code (576 atoms): 78 s on one H100."]}